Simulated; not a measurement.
{"formula": "Ca(SCN)2", "space_group": "C2/c", "property": "point defect", "of": {"defect": "F on S's site"}, "method": {"name": "DD-RSH-CAM supercell at one k-point, with the atoms held where r²SCAN left them after a search in PBEsol, and corrected for its size", "program": "VASP 6.6.1, with our DFT code for the band gap and the permittivities, and pydefect 0.10.1 for the correction", "known_error": "Seventeen donors' levels were 0.19 eV from measured ones on average, but the six deeper than 0.1 eV were 0.4 off and the worst 1.7."}, "notes": ["Charges from +1 to −1 were calculated, in a supercell of 56 atoms whose images lie 10.1 Å apart. There, at one mean-value k-point, away from Γ, VASP relaxed eleven defect structures with PBEsol, and then, with r²SCAN, the best at each charge that the defect held. A relaxation stops, often at its first step in the second functional, once it is predicted to gain under 4 meV more in the first or 8 meV in the second, and that gain is counted. One that runs out of steps may have up to 50 meV left. The size correction (after Kumagai and Oba) uses a static permittivity of 5.7 to 8.6 by axis.", "VASP then ran DD-RSH-CAM on four of the defect's structures and on the perfect cell, with the atoms held. Those are the states that were stable in r²SCAN or might become so, and the hybrid hasn't tested any other charge. The valence-band top is the perfect cell's highest level, moved by r²SCAN's step from its k-point to the true top, and the gap of 5.9 eV is DD-RSH-CAM's by our DFT code. DD-RSH-CAM's share of exact exchange falls from 100% at short range to 28% at long range, which is the inverse of the crystal's electronic permittivity, and is half way between at 0.4 Å.", "Only the nearest neighbours are listed, so longer bonds may be left out.", "The remaining notes are on the crystal's structure and ground state.", "The gap in r²SCAN is typically 20 to 30% too narrow, by our tests."], "caution": "Some of these results are doubtful; see the notes after them.", "structure": {"cell": {"a": 9.754, "b": 6.404, "c": 7.761, "beta": 90.29}, "sites": [["Ca", "4e", 0, 0.0883, 0.25], ["C", "8f", 0.1162, 0.3599, 0.8979], ["N", "8f", 0.0566, 0.2128, 0.95], ["S", "8f", 0.2006, 0.4426, 0.3233]], "relaxed_in": "r²SCAN", "starting_structure": "a measured one from the Crystallography Open Database"}, "values": {"host_band_gap_eV": 5.93, "stable_charges": [1, -1], "transition_levels": [{"charges": "+1/-1", "above_valence_band_eV": 1.72, "below_conduction_band_eV": 4.22}]}, "ground_state": {"method": "r²SCAN", "program": "our DFT code", "energy_above_hull_meV_per_atom": 193, "magnetic_order": "none"}, "notes_on_the_results": {"notes": ["As the Fermi level rises through the gap, the defect's charge goes from +1 to −1. (+1/−1) lies 1.72 eV above the valence-band top and 4.22 eV below the conduction-band bottom. It takes more than one electron at once (negative U), and there the charge 0 lies 0.89 eV higher.", "Counting from the valence-band top, the study from r²SCAN's energies, in HSE06's gap of 4.6 eV, has (+1/−1) at 0.88 eV. That puts (+1/−1) 3.72 eV below HSE06's conduction-band bottom.", "At a charge of +1, it has 1 C at 1.26 Å, where S had 1 C at 1.62 Å, and lies 0.3 Å off the site. At a charge of −1, it has 2 Ca at 2.16 Å, where S had 1 C at 1.62 Å (of which 1 C is now 2.75 Å away), and lies 0.9 Å off the site, and one Ca atom has moved 1.5 Å towards the defect's site.", "At a charge of +1, DD-RSH-CAM leaves a force of 1.4 eV/Å, net of any in the perfect cell, on an atom, so that state might gain up to some tenths of an eV by relaxing."]}, "run_times": {"this_property": ["Our DFT code, r²SCAN DFPT permittivity and Born charges with their ground state (14 atoms, 48 k-points, further k-points of its own for the field's response): 15 s on 4 vCPUs (Intel Xeon 6975P-C).", "Our DFT code, RPA@r²SCAN dielectric matrix at one q-point with its ground state (14 atoms, 3 k-points, 1,011 empty bands, 150 eV screening cutoff): 18 s on 16 vCPUs (Intel Xeon).", "Our DFT code, DD-RSH-CAM single point (14 atoms, 24 k-points): 44 s on 16 vCPUs (Intel Xeon).", "Our DFT code, DD-RSH-CAM's screened stand-in single point with band energies (14 atoms, 24 k-points, bands at 7 k-points): 84 s on 16 vCPUs (Intel Xeon).", "Our DFT code, r²SCAN single point (14 atoms, 48 k-points): 9 s on 4 vCPUs (Intel Xeon Platinum 8488C).", "Our DFT code, HSE06 single point with band energies (14 atoms, 24 k-points, bands at 7 k-points): 73 s on 16 vCPUs (AMD EPYC).", "Our DFT code, r²SCAN single point with band energies (14 atoms, 75 k-points, bands at 4 k-points): 12 s on 4 vCPUs (AMD EPYC).", "Our DFT code, r²SCAN DFPT Γ-point phonons, permittivity and Born charges with their ground state (14 atoms, 48 k-points, further k-points of its own for the field's response): 26 s on 16 vCPUs (AMD EPYC).", "pydefect, finite-size charge corrections, 15 runs: 2 to 4 s each on 4 vCPUs, summing to 36 s.", "Its runs, timed or not, include those on the perfect crystal, and the semilocal search for the defect's structures."]}}